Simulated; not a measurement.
{"formula": "CaHAsO4·2H2O", "space_group": "Cc", "property": "Seebeck coefficient against doping and temperature", "of": {"carriers": "holes"}, "method": {"name": "Boltzmann equation at a constant relaxation time, on HSE06's bands with spin–orbit coupling, as our own script fitted them to its levels and r²SCAN's", "program": "The DFT code and BoltzTraP2 26.3.1", "known_error": "In our only tests with gaps over 1 eV in r²SCAN, on three oxides and TiCoSb, whose gaps reach 2.2 eV, it fell short of all 14 measured coefficients, typically by a third."}, "notes": ["BoltzTraP2 interpolated the bands from 101 k-points that symmetry leaves distinct, and misses further points near the edges by about 1 meV.", "Each mass is that of one parabolic band with as many holes and the same conductivity or Seebeck coefficient.", "While one sign of carrier conducts, the coefficient depends on how the relaxation time changes with energy, and not on its length. The second set of values has scattering in proportion to the density of states, which in doped crystals missed measurements by more, nearly always falling short, and sometimes had the wrong sign.", "Doping only moves the Fermi level in the static crystal's bands, which is crude at 10²¹ per cm³. Phonon drag and polarons are left out, and whether the crystal can be so doped or so heated isn't calculated.", "The remaining notes are on the crystal's structure and ground state.", "The gap in r²SCAN+rVV10 is typically 20 to 30% too narrow, by our tests."], "caution": "Some of these results are doubtful; see the notes after them.", "structure": {"cell": {"a": 6.506, "b": 15.32, "c": 5.922, "beta": 121.09}, "sites": [["Ca", "4a", 0, 0.1714, 0], ["H", "4a", 0.0929, 0.4337, 0.1073], ["H", "4a", 0.2487, 0.0095, 0.3468], ["H", "4a", 0.2353, 0.085, 0.5176], ["H", "4a", 0.2625, 0.4899, 0.7695], ["H", "4a", 0.2982, 0.3344, 0.9051], ["As", "4a", 0.4806, 0.1753, 0.9844], ["O", "4a", 0.0878, 0.2792, 0.3113], ["O", "4a", 0.2363, 0.374, 0.7485], ["O", "4a", 0.2505, 0.0737, 0.3628], ["O", "4a", 0.2514, 0.4466, 0.2585], ["O", "4a", 0.2633, 0.1012, 0.8289], ["O", "4a", 0.374, 0.2494, 0.109]], "relaxed_in": "r²SCAN+rVV10", "starting_structure": "a measured one from the Crystallography Open Database"}, "values": {"net_doping_per_cm3": [1e+18, 1e+19, 1e+20, 1e+21], "seebeck_coefficient_microvolt_per_K": {"300 K": [764, 565, 367, 167], "600 K": [811, 612, 414, 214], "900 K": [840, 642, 444, 244]}, "seebeck_coefficient_with_scattering_by_density_of_states_microvolt_per_K": {"300 K": [751, 553, 354, 155], "600 K": [801, 602, 404, 204], "900 K": [834, 636, 437, 239]}, "seebeck_coefficient_by_axis_microvolt_per_K": {"best conducting": {"300 K": [761, 562, 364, 162], "600 K": [798, 600, 401, 200], "900 K": [821, 622, 424, 223]}, "second": {"300 K": [770, 572, 374, 179], "600 K": [834, 635, 437, 240], "900 K": [869, 670, 472, 274]}, "third": {"300 K": [801, 603, 407, 225], "600 K": [918, 720, 522, 327], "900 K": [959, 761, 563, 364]}}, "conductivity_over_relaxation_time_1e18_per_ohm_m_s": {"300 K": [0.0026, 0.026, 0.26, 2.4], "600 K": [0.0018, 0.018, 0.17, 1.6], "900 K": [0.0013, 0.013, 0.13, 1.2]}, "conductivity_over_relaxation_time_by_axis_1e18_per_ohm_m_s": {"best conducting": {"300 K": [0.0056, 0.056, 0.56, 5.1], "600 K": [0.0036, 0.036, 0.35, 3.2], "900 K": [0.0024, 0.024, 0.24, 2.2]}, "second": {"300 K": [0.0021, 0.021, 0.21, 2.0], "600 K": [0.0016, 0.016, 0.16, 1.6], "900 K": [0.0014, 0.014, 0.14, 1.3]}, "third": {"300 K": [5e-05, 0.0005, 0.0049, 0.048], "600 K": [6.2e-05, 0.00062, 0.0062, 0.064], "900 K": [7.9e-05, 0.00079, 0.0079, 0.081]}}, "fermi_level_below_the_valence_band_top_eV": {"300 K": [-0.18, -0.13, -0.06, 0.0], "600 K": [-0.41, -0.29, -0.17, -0.05], "900 K": [-0.65, -0.47, -0.29, -0.11]}, "conductivity_mass_in_electron_masses": {"300 K": [11, 11, 11, 12], "600 K": [16, 16, 16, 17], "900 K": [22, 22, 22, 23]}, "seebeck_mass_in_electron_masses": {"300 K": [8.1, 8.1, 8.0, 7.2], "600 K": [5.8, 5.8, 5.8, 5.4], "900 K": [4.9, 4.9, 4.9, 4.7]}, "highest_power_factor_over_relaxation_time_1e10_W_per_m_K2_s": {"300 K": 6.7, "600 K": 7.5, "900 K": 7.2}, "doping_at_that_power_factor_per_cm3": {"300 K": 8e+20, "600 K": 1e+21, "900 K": 1e+21}, "seebeck_coefficient_at_that_power_factor_microvolt_per_K": {"300 K": 187, "600 K": 214, "900 K": 244}, "gap_of_these_bands_eV": 6.32}, "ground_state": {"method": "r²SCAN+rVV10", "program": "dft", "energy_above_hull_meV_per_atom": 1, "magnetic_order": "none"}, "notes_on_the_results": {"notes": ["The holes are so heavy that they may hop rather than move in bands, which the calculation assumes.", "The bands are r²SCAN's, corrected by a fit to HSE06's own levels at 39 k-points. Near the edges the fit misses a point that is left out of it by about 2 meV, on average.", "The bands have a gap of 6.32 eV, against a gap of 5.08 eV in r²SCAN with spin–orbit coupling.", "Within 0.3 eV of their top, the valence bands have maxima at the zone-boundary point k = (0, 1, 0) (one valley), at the zone-boundary point k = (0.5, 0.5, 0) (one valley, 0.10 eV lower), at a point near k = (0, 0.42, 0) (2 valleys, 0.25 eV lower) and at Γ (one valley, 0.29 eV lower). Here k is in the reciprocal axes of the conventional cell. Valleys with a barrier of under 15 meV between them count as one.", "The values without an axis are for grains of all orientations side by side. In so low a symmetry the axes are the conductivity's principal ones, which are found anew at each doping and temperature. It can conduct under 5% as well along the third as it does at best, so the coefficient there is of little use.", "The highest power factor is sought among the dopings of 10¹⁷ to 10²¹ per cm³ that give the coefficient the carriers' own sign, and leave the Fermi level within 0.5 eV of the gap. At 600 and 900 K it is still rising at one of those limits.", "The remaining notes are on the crystal's structure and ground state.", "Learned potentials relaxed some other structures of this formula and put them higher, and DFT didn't calculate them, so one may still be lower."]}, "run_times": {"this_property": ["r²SCAN single point (26 atoms, 40 k-points): 20 s on 4 vCPUs (AMD EPYC).", "r²SCAN single point (26 atoms, 168 k-points): 15 s on 16 vCPUs (AMD EPYC).", "r²SCAN single point with band energies, 2 runs (26 atoms, 40 k-points): 9 s (bands at 20 k-points) and 18 s (bands at 92 k-points) on 16 vCPUs (AMD EPYC).", "r²SCAN single point with band energies (26 atoms, 40 k-points, bands at 15 k-points): 25 s on 4 vCPUs (AMD EPYC).", "r²SCAN+SOC single point with band energies, 4 runs (26 atoms, 40 k-points): from 24 s (bands at 9 k-points) to 66 s (bands at 70 k-points) on 16 vCPUs, summing to 2.5 min.", "Gaussian-process model of a hybrid's correction to the bands, 3 runs: 2 s each on 4 vCPUs (AMD EPYC), summing to 6 s.", "HSE06+SOC single point with band energies, 2 runs (26 atoms, 20 k-points, light settings): 4.3 min (bands at 12 k-points) and 6.0 min (bands at 18 k-points) on 16 vCPUs (Intel Xeon).", "BoltzTraP2, band interpolation and Boltzmann transport (26 atoms, 28 bands, 101 irreducible k-points): 13 s on 4 vCPUs (AMD EPYC).", "BoltzTraP2, band interpolation and search for valleys (26 atoms, 28 bands, 101 irreducible k-points): 5 s on 4 vCPUs (AMD EPYC).", "Together these used 3.7 vCPU-hours."]}}